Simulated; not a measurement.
{"formula": "OsSb2", "space_group": "Pnnm", "property": "relaxed structure and ground state", "method": {"name": "rVV10", "program": "VASP 6.6.1", "in_general": "The crystal is relaxed with density functional theory in VASP, a plane-wave PAW code, using rVV10, a nonlocal van der Waals functional, with spin. DFT starts from a learned potential's guess (PET-MAD or PET-OMat) where that lies near the starting structure, and from the starting structure too where the guess goes far. A few collinear magnetic orders are tried wherever a moment survives, and the relaxation keeps the starting symmetry unless such an order lowers it. All this is at 0 K, for perfectly ordered crystals, without zero-point energy, spin–orbit coupling or a Hubbard U. VASP gives the energies, forces and stresses, and our own optimiser moves the atoms and the cell, with the stress corrected for the finite cutoff."}, "structure": {"cell": {"a": 6.074, "b": 6.844, "c": 3.299}, "sites": [["Os", "2a", 0, 0, 0], ["Sb", "4g", 0.1814, 0.3586, 0]], "relaxed_in": "rVV10", "starting_structure": "a measured one from the Crystallography Open Database", "before_relaxation": {"space_group": "Pnnm", "cell": {"a": 5.938, "b": 6.696, "c": 3.204}, "sites": [["Os", "2a", 0, 0, 0], ["Sb", "4g", 0.1804, 0.3589, 0]]}}, "values": {"volume_Å3_per_atom": 22.86, "density_g_per_cm3": 10.5, "formation_energy_eV_per_atom": 0.075, "band_gap_eV": 0.4, "least_direct_gap_eV": 0.73, "magnetic_order": "none"}, "measured": ["Measured at 298 K: a = 5.938 Å, b = 6.696 Å and c = 3.204 Å (Bugaris et al., Inorganic Chemistry, 2014; COD 4340967). The relaxed volume is 7.7% larger. In the measured cell, the relaxed fractional coordinates put every atom within 0.01 Å of its measured place."], "notes_on_the_results": {"notes": ["Relaxed OsSb₂: space group Pnnm, 6 atoms in the primitive cell, 22.86 Å³ per atom, 10.50 g/cm³", "Neighbours: Os has 6 Sb (2 at 2.69 and 4 at 2.72 Å) and 2 Os at 3.30 Å. Sb has 3 Os (1 at 2.69 and 2 at 2.72 Å) and 1 Sb at 2.93 Å.", "Formation energy: 0.075 eV per atom, from hcp Os (space group P6_3/mmc) and rhombohedral Sb (space group R-3m).", "Magnetism: no moments survive from a start with parallel spins.", "Band gap (rVV10): 0.40 eV, indirect, from the zone-boundary point k = (0.5, 0.5, 0.5) to a point near k = (0, 0, 0.25). The least direct gap is 0.73 eV, at a point near k = (0, 0.24, 0.26). Here k is in the reciprocal axes of the conventional cell."]}, "run_times": {"this_calculation": ["VASP, rVV10 single point, 3 runs (6 atoms): from 45 s (160 k-points) to 84 s (192 k-points) on 16 vCPUs, summing to 3.4 min.", "The learned potential PET-OMat, finite-difference Hessian to precondition DFT's relaxation (6 atoms): 5 s on 4 vCPUs (AMD EPYC).", "VASP, rVV10 relaxation (6 atoms, 72 k-points, 4 steps): 2.0 min on 16 vCPUs (AMD EPYC).", "VASP, rVV10 single point with band energies (6 atoms, 160 k-points, bands at 241 k-points): 3.4 min on 16 vCPUs (AMD EPYC).", "Together these used 2.4 vCPU-hours."]}}